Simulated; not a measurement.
{"formula": "Ba2YbBiO6", "space_group": "R-3", "property": "relaxed structure and formation energy", "method": {"name": "r²SCAN", "program": "dft", "known_error": "On oxides and halides in our tests, it missed measured formation enthalpies by 0.07 eV per atom and volumes by 1% on average. Its competing phases and elements may have used any of our builds. Put on one zero, their energies agreed within 0.13 meV per atom in nine of ten, but about one magnetic run in fifty ended in another state."}, "notes": ["A learned potential took the relaxation's first steps, and DFT finished it. No distortion of lower symmetry was looked for, except any that an order of spins or orbitals brings, so the crystal may be unstable against one.", "The values with spin–orbit coupling rest on a further run, with no atom moved and the spins started along c. All the others leave it out. In our tests on four compounds of Pb, formation energies lay 0.12 eV per atom below measured enthalpies on average without the coupling, and 0.03 below with it.", "The hull is built from a list of measured and predicted phases of these elements, in the same method. Most of those were relaxed by a learned potential and then loosely by DFT, which in a few left the potential's cell as it was.", "Without spin–orbit coupling, which lowers free atoms of Tl, Pb, Bi and Po, the cohesive energy is too high.", "The formation energy is relative to bcc Ba, fcc Yb, rhombohedral Bi and O₂ molecules.", "r²SCAN binds trivalent Yb too weakly, by about 0.6 eV for each Yb atom beyond its usual error, and divalent YbCl₂ by 0.4, in our tests against measurement. It also puts Yb's filled 4f levels too high, which narrows the gap of a compound of divalent Yb or closes it.", "Its gap is called direct or indirect in the zone of the magnetic cell, which is twice as large as the crystal's primitive cell and folds its bands.", "Beside the open 4f shell of trivalent Ce, Eu or Yb, the gap in r²SCAN usually opens at the 4f levels, and was 4 to 8 times too narrow in our tests on five oxides.", "With spin–orbit coupling a gap in r²SCAN is usually too narrow, so it needn't be nearer the real one than the gap without.", "r²SCAN can choose the wrong magnetic order, or give one to a crystal that really has none."], "caution": "Some of these results are doubtful; see the notes after them.", "structure": {"cell": {"a": 6.056, "c": 14.709}, "sites": [["Ba", "6c", 0, 0, 0.2504], ["Yb", "3a", 0, 0, 0], ["Bi", "3b", 0, 0, 0.5], ["O", "18f", 0.0079, 0.4654, 0.2486]], "relaxed_in": "r²SCAN", "before_relaxation": {"source": "a calculated one from the Materials Project", "space_group": "R-3", "cell": {"a": 6.182, "c": 15.054}, "sites": [["Ba", "6c", 0, 0, 0.2501], ["Yb", "3a", 0, 0, 0], ["Bi", "3b", 0, 0, 0.5], ["O", "18f", 0.0107, 0.4722, 0.2477]]}}, "values": {"formation_energy_eV_per_atom": -2.574, "energy_above_hull_meV_per_atom": 0, "cohesive_energy_eV_per_atom": 5.12, "band_gap_eV": 0.83, "gap_is_direct": false, "least_direct_gap_eV": 0.86, "density_g_per_cm3": 8.03, "volume_Å3_per_atom": 15.57, "magnetic_order": "antiferromagnetic", "kind_of_order_is_decided_in_this_method": true, "net_moment_μB_per_formula_unit": 0.0, "formation_energy_with_spin_orbit_eV_per_atom": -2.539, "band_gap_with_spin_orbit_eV": 0.66, "dimensions_of_bonding": 3, "is_polar": false, "nearest_neighbours_Å": {"Bi–O": 2.1, "Yb–O": 2.19, "Ba–O": 2.79}, "neighbours": {"Ba": "12 O at 2.79 to 3.26 Å [BaO₁₂ cuboctahedron]", "Yb": "6 O at 2.19 Å [YbO₆ octahedron]", "Bi": "6 O at 2.10 Å [BiO₆ octahedron]", "O": "1 Bi at 2.10 Å, 1 Yb at 2.19 Å and 4 Ba at 2.79 to 3.26 Å"}, "shortest_distances_of_other_pairs_Å": {"Ba–Bi": 3.67, "Ba–Yb": 3.68}, "lowest_mixture_of_other_formulas": [{"formula": "Ba4Bi2O9", "space_group": "P-1", "share_of_atoms": 0.75, "formation_energy_eV_per_atom": -2.152, "structure_is_by_analogy": true}, {"formula": "Yb2O3", "space_group": "Ia-3", "share_of_atoms": 0.25, "formation_energy_eV_per_atom": -3.469, "structure_is_from": "the Materials Project"}], "energy_above_that_mixture_meV_per_atom": -92}, "notes_on_the_results": {"notes": ["Through its 12 O, Ba shares faces with 6 Ba, 4 Yb and 4 Bi, and corners with 12 Ba. Through its 6 O, Yb shares faces with 8 Ba, and corners with 6 Bi. Through its 6 O, Bi shares faces with 8 Ba, and corners with 6 Yb.", "Another structure of this formula, one built by analogy with a form of Ba₂TbBiO₆, in space group C2/m, lies 1 meV per atom above the crystal, which counts as a tie, and has nearly the same volume.", "The relaxed crystal is itself among the listed phases, one from the Materials Project, and the Materials Project or the COD lists a sample in its space group.", "Spin–orbit coupling changes the gap by at most a third, and on average narrows the direct gaps by under a third of the least one, so the bands are taken not to be inverted by it."]}, "run_times": {"relaxation_and_ground_state": ["r²SCAN single point, 5 runs (10 atoms): from 12 s (6×6×6 k-mesh, light settings) to 54 s (256 k-points, spin-polarised, light settings) on 4 vCPUs (AMD EPYC), summing to 3.4 min.", "r²SCAN single point, 8 runs (spin-polarised): from 42 s (20 atoms, 108 k-points, light settings) to 15 min (40 atoms, 128 k-points) on 16 vCPUs (AMD EPYC), summing to 32 min.", "r²SCAN single point (20 atoms, 256 k-points, spin-polarised): 6.4 min on 32 vCPUs (AMD EPYC).", "r²SCAN relaxation (10 atoms, 5×5×5 k-mesh, spin-polarised, 6 steps): 51 s on 16 vCPUs (AMD EPYC).", "r²SCAN single point, with its SCF unconverged (20 atoms, 256 k-points, spin-polarised): 7.7 min on 16 vCPUs (AMD EPYC).", "r²SCAN single point with band energies, with its SCF unconverged, 3 runs (20 atoms, 256 k-points, spin-polarised): from 6.6 min (bands at 15 k-points) to 8.8 min (bands at 238 k-points) on 16 vCPUs (AMD EPYC), summing to 24 min.", "r²SCAN single point with band energies, 3 runs (20 atoms, 256 k-points, spin-polarised): from 6.4 min (bands at 68 k-points) to 8.5 min (bands at 238 k-points) on 32 vCPUs (AMD EPYC), summing to 22 min.", "r²SCAN single point with band energies (20 atoms, 36 k-points, bands at 13 k-points, spin-polarised): 2.1 min on 16 vCPUs (AMD EPYC).", "r²SCAN+SOC single point with band energies, 2 runs (20 atoms, 36 k-points): 10 min (bands at 13 k-points) and 31 min (with a search for the band edges over many further k-points) on 16 vCPUs (AMD EPYC).", "r²SCAN+SOC single point with band energies, 2 runs (20 atoms, 36 k-points): 51 s (bands at 13 k-points) and 58 s (with a search for the band edges over many further k-points) on 16 vCPUs (AMD EPYC).", "Together these used 45 vCPU-hours."]}}